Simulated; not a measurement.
{"formula": "YbPtH4", "space_group": "Cmcm", "property": "band gap", "method": {"name": "HSE06, without phonons or spin–orbit coupling, but for the values that name the coupling", "program": "dft", "known_error": "In our tests HSE06 closed several narrow gaps, of up to 0.3 eV, and an optical one of 0.75 eV. A zero can also be false where the real crystal has a lower symmetry."}, "notes": ["The remaining notes are on the crystal's structure and ground state.", "r²SCAN binds trivalent Yb too weakly, by about 0.6 eV for each Yb atom beyond its usual error, and divalent YbCl₂ by 0.4, in our tests against measurement. It also puts Yb's filled 4f levels too high, which narrows the gap of a compound of divalent Yb or closes it."], "caution": "The crystal's structure or ground state is in some doubt; see the notes after the results.", "values": {"band_gap_eV": 0.0, "band_gap_with_spin_orbit_eV": 0.0}, "structure": {"cell": {"a": 3.758, "b": 12.298, "c": 4.969}, "sites": [["Yb", "4c", 0, 0.3644, 0.25], ["Pt", "4c", 0, 0.103, 0.25], ["H", "4a", 0, 0, 0], ["H", "4c", 0, 0.5956, 0.25], ["H", "8f", 0, 0.1931, 0.5141]], "relaxed_in": "r²SCAN", "starting_structure": "a calculated one from the Alexandria database"}, "ground_state": {"method": "r²SCAN", "program": "dft", "energy_above_hull_meV_per_atom": 35, "band_gap_eV": 0.0, "band_gap_with_spin_orbit_eV": 0.0, "magnetic_order": "none"}, "notes_on_the_results": {"notes": ["When HSE06 is made self-consistent with spin–orbit coupling, there is still no gap.", "The remaining notes are on the crystal's structure and ground state.", "The crystal lies 35 meV per atom above another structure of this formula, one built by analogy with a form of PrPtH₄, in space group Immm.", "Spin–orbit coupling takes the ground state's density of states at the Fermi level from 0.30 to 1.02 per eV per atom. So large a change may come from a sharp peak, and is then unreliable."]}, "run_times": {"this_property": ["HSE06 single point with band energies (12 atoms, 144 k-points, bands at 8 k-points): 2.8 min on 16 vCPUs (Intel Xeon).", "HSE06 single point (12 atoms, 144 k-points): 34 s on 16 vCPUs (Intel Xeon).", "r²SCAN+SOC single point with band energies (12 atoms, 240 k-points, with a search for the band edges over many further k-points): 13 s on 16 vCPUs (Intel Xeon).", "HSE06+SOC single point with band energies (12 atoms, 144 k-points, bands at 3 k-points): 11 min on 16 vCPUs (Intel Xeon).", "Together these used 3.9 vCPU-hours."]}}